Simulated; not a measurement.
{"material": "W(110) on Nb₂O₅(110) (B-type pentoxide structure)", "family": "metal films on oxides and halides", "design": {"metal": "W(110)", "substrate": "Nb2O5(110)"}, "interface": "W(110) on Nb₂O₅(110) (B-type pentoxide structure)", "metal_structure": "bcc", "model": "A clean film on a clean face, at 0 K. It is strained to a common cell with at least six of its atoms to a layer, and never to a smaller one or a multiple of that, even where the two lattices match, so it usually meets the face at many different sites. The work of adhesion is the work to part them, or twice the metal's surface energy if that is less. The contact angle follows from it by the Young–Dupré equation.", "method": "r²SCAN+rVV10 with PAW at 450 eV, in the DFT code. The learned potential PET-MAD searched for the face's reconstruction and the film's placing, and DFT relaxed the lowest that it found, with the ceramic's lower half held and the film's outer layers rigid. There is no dipole correction. Each material's crystal and surface energy, and an insulator's band edges, were calculated once beforehand, and aren't among this design's timed runs.", "check_against_measurements": {"summary": "The work of adhesion was compared with published wetting, mostly read at second hand (Harding 1970, Ogino 1973, Li 1992, Gladkikh 2015, and others). Nearly all is of liquid drops, whose works were divided by 0.78, the median ratio of the liquids' measured tensions to the calculated surface energies. On 46 pairs, changes were 0.73 J/m² off, against 0.84 for predicting none, but changes of substrate alone were no better than predicting none, and Fe, Co and Ni on silica came out about 1 J/m² too low. So the least change is supported only for a change of metal. A single contact angle, fitted to all pairs, does better, at 0.60. Pairs that reacted in the laboratory were left out, though some are allowed here, such as Ti on MgO. The angle was not scored, and the height and the barrier are unchecked. Three pairs that were found later, on Y₂O₃ and BaTiO₃, were missed by 0.4 to 0.6 J/m², and leave those figures nearly as they are. Only 16 of the listed crystals were compared, so the rest are unchecked, as are films of Sb, Bi and compounds.", "properties": {"work of adhesion": {"bar": "missed, with an error in a change of 0.73 J/m² where at most 0.45 was allowed, and 73% of signs right where 80% were needed", "least_change_taken_as_resolved": "0.8 J/m²"}}, "failed": {"a work of adhesion's change between two substrates": "an error in a change of 0.68 J/m², against a bar of 0.45 and 0.60 for predicting no change"}}, "warnings": ["A barrier below about 1 eV may be no barrier at all, since r²SCAN's Fermi level stops near its own conduction edge, which lies up to 0.8 eV below HSE06's.", "There is no Hubbard U, and no spin unless the metal is a magnet, so electrons that pass to the oxide's cations are poorly described."], "work_of_adhesion_J_per_m2": 1.77, "work_to_part_J_per_m2": 1.77, "work_to_part_before_sides_relax_J_per_m2": 4.11, "work_to_part_by_PET_MAD_J_per_m2": 1.36, "contact_angle_degrees": 123, "metal_surface_energy_J_per_m2": 3.91, "ceramic_surface_energy_mean_of_both_faces_J_per_m2": 1.24, "first_layer_above_highest_ceramic_atom_angstrom": 1.36, "first_layer_to_nearest_ceramic_atom": {"W–O": {"least_angstrom": 2.06, "mean_angstrom": 2.2}, "W–Nb": {"least_angstrom": 2.52, "mean_angstrom": 3.11}}, "in_the_top_angstrom_of_a_cell_of_the_bare_face": "2 O and 1 Nb", "area_angstrom2": 73.6, "film_principal_strains": [0.0369, 0.0043], "angle_as_laid_between_film_shortest_in_plane_bond_and_face_shortest_repeat_degrees": 0.0, "k_mesh": [5, 2, 1], "electron_barrier_with_HSE06_edges_eV": 0.41, "ceramic_HSE06_gap_on_its_mesh_eV": 4.18, "barrier_range_over_the_middle_atoms_eV": 1.11, "barrier_definition": "The bulk's HSE06 conduction edge, lined up on the electrostatic potential at the slab's middle atoms, less the slab's r²SCAN+rVV10 Fermi level. The range is the span of those atoms' line-ups. That span is between single sites of a thin, relaxed slab, and isn't the mean's error. In 173 test designs the innermost atoms alone moved the mean by at most about 0.25 eV.", "bulk_HSE06_and_r2SCAN_edges_seconds_on_16_CPUs": 34, "crystals": ["Nb₂O₅ is indexed in C2/c, with a = 12.775 Å, b = 4.868 Å, c = 5.549 Å, β = 105.1°, as DFT relaxed it. It started from the Crystallography Open Database's entry 1528678, which PET-MAD relaxed first."], "structure_relaxed_by_PET_MAD": {"cell_angstrom": [[5.549, 0.0, 0.0], [2.229, 13.261, 0.0], [0.0, 0.0, 27.798]], "elements": ["O", "O", "Nb", "Nb", "O", "O", "O", "O", "O", "O", "Nb", "Nb", "O", "O", "O", "O", "Nb", "Nb", "O", "O", "O", "O", "O", "O", "Nb", "Nb", "O", "O", "O", "O", "Nb", "Nb", "O", "O", "O", "O", "O", "O", "Nb", "Nb", "O", "O", "O", "O", "Nb", "Nb", "O", "O", "O", "O", "O", "O", "Nb", "Nb", "O", "O", "W", "W", "W", "W", "W", "W", "W", "W", "W", "W", "W", "W", "W", "W", "W", "W", "W", "W", "W", "W", "W", "W", "W", "W", "W", "W", "W", "W", "W", "W", "W", "W", "W", "W", "W", "W", "W", "W", "W", "W"], "positions_angstrom": [[5.2, 4.59, 5.5], [3.54, 11.22, 5.5], [5.746, 2.82, 6.123], [4.086, 9.451, 6.123], [0.238, 0.98, 5.635], [4.127, 7.611, 5.635], [2.701, 0.565, 6.574], [6.59, 7.196, 6.574], [1.877, 3.055, 6.653], [5.766, 9.686, 6.653], [4.892, 6.073, 6.728], [3.232, 12.704, 6.728], [4.564, 2.692, 7.504], [2.904, 9.323, 7.504], [3.436, 5.454, 7.614], [7.324, 12.084, 7.614], [2.927, 1.779, 7.975], [6.816, 8.409, 7.975], [6.145, 5.135, 8.11], [4.485, 11.765, 8.11], [1.062, 0.92, 8.455], [4.951, 7.551, 8.455], [3.86, 0.566, 9.093], [2.2, 7.197, 9.093], [2.033, 5.09, 9.238], [5.922, 11.721, 9.238], [2.501, 3.235, 9.247], [6.39, 9.866, 9.247], [5.296, 2.924, 10.515], [3.738, 9.497, 10.35], [0.095, 1.147, 10.153], [4.034, 7.686, 10.158], [3.93, 5.526, 10.333], [2.208, 12.218, 10.268], [1.161, 5.232, 11.022], [5.005, 11.771, 10.975], [1.539, 1.024, 11.386], [5.63, 7.741, 11.219], [4.659, 4.411, 11.69], [3.009, 10.977, 11.412], [4.35, 0.718, 11.73], [2.864, 7.308, 11.762], [3.081, 3.653, 12.312], [7.19, 9.941, 12.04], [2.849, -0.051, 12.374], [1.208, 6.785, 12.361], [5.467, 3.338, 13.436], [4.243, 9.174, 13.626], [5.117, 5.763, 12.979], [3.355, 11.971, 12.938], [2.15, 5.642, 14.378], [5.853, 11.912, 13.706], [1.748, 2.812, 13.49], [5.922, 9.944, 13.526], [2.621, 1.031, 14.05], [6.69, 7.94, 13.983], [6.072, 6.44, 15.569], [9.004, 6.458, 15.732], [7.12, 9.063, 15.706], [9.772, 9.064, 15.651], [8.142, 11.697, 15.716], [5.375, 11.678, 15.74], [9.122, 14.334, 15.737], [6.37, 14.459, 15.705], [10.125, 17.174, 15.677], [7.38, 16.912, 15.502], [6.978, 5.142, 17.858], [4.26, 5.118, 17.828], [8.025, 7.736, 17.878], [5.254, 7.781, 17.862], [8.987, 10.43, 17.861], [6.211, 10.4, 17.876], [10.027, 13.077, 17.878], [7.24, 13.069, 17.834], [11.044, 15.731, 17.847], [8.272, 15.756, 17.834], [6.131, 6.441, 20.062], [8.905, 6.441, 20.062], [7.132, 9.093, 20.062], [9.906, 9.093, 20.062], [8.132, 11.745, 20.062], [5.358, 11.745, 20.062], [9.133, 14.398, 20.062], [6.358, 14.398, 20.062], [10.133, 17.05, 20.062], [7.359, 17.05, 20.062], [7.018, 5.114, 22.298], [4.244, 5.114, 22.298], [8.018, 7.767, 22.298], [5.244, 7.767, 22.298], [9.019, 10.419, 22.298], [6.245, 10.419, 22.298], [10.02, 13.071, 22.298], [7.245, 13.071, 22.298], [11.02, 15.724, 22.298], [8.246, 15.724, 22.298]]}, "structure_relaxed_by_DFT": {"cell_angstrom": [[5.549, 0.0, 0.0], [2.229, 13.261, 0.0], [0.0, 0.0, 27.798]], "elements": ["O", "O", "Nb", "Nb", "O", "O", "O", "O", "O", "O", "Nb", "Nb", "O", "O", "O", "O", "Nb", "Nb", "O", "O", "O", "O", "O", "O", "Nb", "Nb", "O", "O", "O", "O", "Nb", "Nb", "O", "O", "O", "O", "O", "O", "Nb", "Nb", "O", "O", "O", "O", "Nb", "Nb", "O", "O", "O", "O", "O", "O", "Nb", "Nb", "O", "O", "W", "W", "W", "W", "W", "W", "W", "W", "W", "W", "W", "W", "W", "W", "W", "W", "W", "W", "W", "W", "W", "W", "W", "W", "W", "W", "W", "W", "W", "W", "W", "W", "W", "W", "W", "W", "W", "W", "W", "W"], "positions_angstrom": [[5.2, 4.59, 5.5], [3.54, 11.22, 5.5], [5.746, 2.82, 6.123], [4.086, 9.451, 6.123], [0.238, 0.98, 5.635], [4.127, 7.611, 5.635], [2.701, 0.565, 6.574], [6.59, 7.196, 6.574], [1.877, 3.055, 6.653], [5.766, 9.686, 6.653], [4.892, 6.073, 6.728], [3.232, 12.704, 6.728], [4.564, 2.692, 7.504], [2.904, 9.323, 7.504], [3.436, 5.454, 7.614], [7.324, 12.084, 7.614], [2.927, 1.779, 7.975], [6.816, 8.409, 7.975], [6.145, 5.135, 8.11], [4.485, 11.765, 8.11], [1.062, 0.92, 8.455], [4.951, 7.551, 8.455], [3.86, 0.566, 9.093], [2.2, 7.197, 9.093], [2.033, 5.09, 9.238], [5.922, 11.721, 9.238], [2.501, 3.235, 9.247], [6.39, 9.866, 9.247], [5.299, 2.937, 10.466], [3.741, 9.495, 10.327], [0.1, 1.146, 10.162], [4.064, 7.669, 10.197], [3.91, 5.532, 10.311], [2.209, 12.202, 10.254], [1.172, 5.234, 10.982], [5.014, 11.795, 10.94], [1.509, 1.028, 11.384], [5.636, 7.726, 11.212], [4.648, 4.384, 11.681], [3.023, 10.964, 11.406], [4.353, 0.732, 11.69], [2.842, 7.333, 11.75], [3.055, 3.635, 12.269], [7.178, 9.96, 11.99], [2.866, -0.045, 12.377], [1.223, 6.75, 12.414], [5.448, 3.356, 13.342], [4.249, 9.228, 13.528], [5.08, 5.788, 12.914], [3.374, 11.978, 12.932], [2.091, 5.678, 14.251], [5.906, 11.976, 13.68], [1.726, 2.792, 13.449], [5.929, 9.978, 13.497], [2.673, 1.041, 14.012], [6.643, 7.957, 13.969], [6.053, 6.424, 15.52], [8.971, 6.469, 15.635], [7.126, 9.087, 15.664], [9.761, 9.078, 15.581], [8.164, 11.73, 15.581], [5.328, 11.699, 15.7], [9.097, 14.326, 15.684], [6.375, 14.465, 15.63], [10.131, 17.184, 15.615], [7.359, 16.964, 15.46], [6.979, 5.148, 17.771], [4.253, 5.131, 17.732], [8.018, 7.74, 17.776], [5.234, 7.787, 17.775], [8.977, 10.439, 17.767], [6.212, 10.414, 17.798], [10.012, 13.092, 17.796], [7.247, 13.084, 17.746], [11.042, 15.731, 17.751], [8.255, 15.762, 17.751], [6.127, 6.454, 19.975], [8.901, 6.454, 19.975], [7.127, 9.107, 19.975], [9.902, 9.107, 19.975], [8.128, 11.759, 19.975], [5.354, 11.759, 19.975], [9.128, 14.411, 19.975], [6.354, 14.411, 19.975], [10.129, 17.063, 19.975], [7.355, 17.063, 19.975], [7.014, 5.128, 22.211], [4.239, 5.128, 22.211], [8.014, 7.78, 22.211], [5.24, 7.78, 22.211], [9.015, 10.433, 22.211], [6.24, 10.433, 22.211], [10.015, 13.085, 22.211], [7.241, 13.085, 22.211], [11.016, 15.737, 22.211], [8.242, 15.737, 22.211]]}, "notes_on_the_results": {"warnings": ["The ceramic's highest atom, from which the height is taken, is one O that stands 0.36 Å higher than the top of the bare face. It needn't have risen alone."]}, "run_times": ["search of a film's placings with PET-MAD (96 atoms): 118 s on 16 vCPUs (AMD EPYC).", "r²SCAN+rVV10 relaxation of a slab, 5 runs (40 to 96 atoms): 50 to 367 s each on 16 vCPUs (AMD EPYC, Intel Xeon).", "r²SCAN+rVV10 levels of a slab (96 atoms): 106 s on 16 vCPUs (Intel Xeon)."]}